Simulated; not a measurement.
{"formula": "Pu2VCl8", "space_group": "C2/m", "property": "refractive index and optical absorption", "method": {"name": "r²SCAN+U+rVV10 by independent particles, moved to HSE06's gap, without excitons, local fields, phonons or spin–orbit coupling", "program": "dft", "known_error": "We have no test on magnets, and in our tests on 54 other crystals with direct gaps over 1.2 eV, it missed the refractive index measured below the gap by 3% on average."}, "notes": ["Spin–orbit coupling, which is left out, splits a partly filled f shell, and may change the gap and this spectrum markedly.", "HSE06 can hold up moments and open a false gap in a compound that is really a metal, as many with one d electron or a mixed valence are.", "The onsets share the error of HSE06's gap. We have no test on such magnets, and in our tests on four magnetic dioxides of actinides HSE06 missed the measured gap by 0.3 eV on average.", "Coordinates of k are in the reciprocal axes of the conventional cell.", "The remaining notes are on the crystal's structure and ground state.", "A partly filled 5f shell has several states in r²SCAN, and a calculation can end in one that is up to 0.1 eV per atom above the lowest, with another gap and another ranking of the magnetic orders.", "r²SCAN puts the filled 5f levels of plutonium too high and the empty ones too low, so the real gap may be much wider than r²SCAN's, as it was by 1.5 to 2 eV in our tests of three dioxides.", "r²SCAN+U+rVV10 can choose the wrong magnetic order, or give one to a crystal that really has none."], "caution": "The crystal's structure or ground state is in some doubt; see the notes after the results.", "values": {"refractive_index_at_long_wavelengths": 1.92, "electronic_permittivity": 3.68, "refractive_index_at_589_nm": 2.03, "refractive_index_at_589_nm_by_polarisation": {"at 33° from c": 1.9, "at 38° from a": 2.05, "along b": 2.13}, "birefringence_at_long_wavelengths": 0.138, "birefringence_at_589_nm": 0.239, "abbe_number": null, "onset_of_direct_absorption_at_1_per_μm_eV": 2.2, "onset_above_band_gap_eV": 0.03, "onset_of_direct_absorption_at_10_per_μm_eV": 4.48, "direct_absorption_at_589_nm_per_μm": 0, "efficiency_of_an_ideal_solar_cell_0.5_μm_thick_by_direct_absorption_percent": 14.7}, "structure": {"cell": {"a": 19.823, "b": 3.878, "c": 7.22, "beta": 95.34}, "sites": [["Pu", "4i", 0.3448, 0, 0.6719], ["V", "2a", 0, 0, 0], ["Cl", "4i", 0.1034, 0, 0.5337], ["Cl", "4i", 0.126, 0, 0.0329], ["Cl", "4i", 0.2596, 0, 0.3124], ["Cl", "4i", 0.4914, 0, 0.7755]], "relaxed_in": "r²SCAN+U+rVV10 (U = 1 eV on V)", "starting_structure": "a calculated one from the Alexandria database"}, "ground_state": {"method": "r²SCAN+U+rVV10", "program": "dft", "energy_above_hull_meV_per_atom": 44, "magnetic_order": "ferromagnetic", "kind_of_order_is_decided_in_this_method": false}, "notes_on_the_results": {"notes": ["Every transition is moved up by 1.58 eV, which makes the least direct gap 2.17 eV, as in HSE06. That is also its band gap, to within 0.02 eV.", "The transition across r²SCAN+U+rVV10's least direct gap, at the zone-boundary point k = (0, 0, 0.5), is forbidden or nearly so: its Kane energy 2|p|²/m is under 0.01 eV. The first transition at that point whose mean Kane energy is 1 eV or more lies 2.37 eV higher.", "Some polarisation reaches 1 per μm at 2.17 eV, and at 2.36 eV all of them do, a spread of 0.19 eV. The first polarisation lies along b and the last at 26° from c, 90° apart. In between, the strongest absorption falls back to 0.93 per μm, at 2.24 eV.", "Up to 9 eV, the mean ε₂, smoothed by 0.1 eV, has peaks of 0.82 at 2.5 eV, 0.18 at 3.6 eV, 1.1 at 4.6 eV and 2.9 at 7.7 eV.", "The mean index doesn't rise from 656 nm to 486, where it is 1.98 and 1.84, so it has no Abbe number.", "Sunlight (AM1.5G) offers 11.3 mA/cm² above the band gap of 2.16 eV, of which a film 500 nm thick on a mirror, with no reflection at its front, absorbs 8.6. With only the radiative loss of a perfect absorber with that gap, a film's efficiency would be 14.7%. That is as uncertain as the absorption near the edge.", "The shift exceeds the gap that it corrects, so the strength of the absorption near the edge is uncertain. Where that absorption is strong, the index is uncertain too, even at long wavelengths. In a magnet one shift for all transitions is crude, and those within an ion's own shell, which colour many such crystals, are missing. Local fields would lower the index and the absorption most for light polarised perpendicular to its layers. In our tests on four layered semiconductors, that index less the one within the layers was 0.2 to 0.6 too high, so a large birefringence may be half the real one, and a small one many times too small or of the wrong sign. With Pu, spin–orbit coupling could lower the edge by anything from almost nothing to about 1.2 eV, and no value from this spectrum is corrected for that. If p, d or f levels of Pu form a band edge, spin–orbit coupling mixes them, which can brighten a weak or forbidden transition, though not one that parity forbids, and can shrink the spread between polarisations. r²SCAN+U+rVV10 misplaces the f levels of Pu, so the transitions from or to them are unreliable.", "The remaining notes are on the crystal's structure and ground state.", "The ground state's moments on plutonium are the spins alone, without the orbital moments that spin–orbit coupling brings. The real moments on plutonium, and their order, may be quite different, or they may vanish.", "The magnetic order is undecided, since the lowest states are too close to rank with confidence."]}, "run_times": {"this_property": ["HSE06 single point with band energies, 2 runs (11 atoms, 36 k-points, bands at 7 k-points, spin-polarised): 8.5 to 16 min each on 16 vCPUs (Intel Xeon).", "PBEsol+U single point, 2 runs (11 atoms, 10 k-points, spin-polarised): 24 s to 3.5 min each on 4 vCPUs (Intel Xeon).", "PBEsol+U search for the lowest filling of the orbitals (11 atoms, 10 k-points, spin-polarised, light settings): 2.5 min on 4 vCPUs (Intel Xeon).", "r²SCAN+U+rVV10 single point with independent-particle optics, 2 runs (11 atoms, 288 k-points, spin-polarised): 3.7 min (1 k-point for the optics, 46 empty bands) and 8.3 min (80 empty bands, k·p interpolation between the k-points) on 16 vCPUs (Intel Xeon).", "Together these used 10 vCPU-hours."]}}